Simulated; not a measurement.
{"formula": "CoSb2O3Br2", "space_group": "P-1", "property": "orbital make-up of the electronic states", "method": {"name": "r²SCAN+U+rVV10 (U = 2.3 eV on Co), with Löwdin's projections of the states", "program": "our DFT code", "known_error": "In our tests on eleven compounds of Cr to Ni, VASP's U, which acts on other orbitals than our DFT code's, gave the d states 1 to 9 points more of the valence edge, in one made the lowest empty state another band's, and moved the d states' centre up by up to 0.4 eV and the anion's p down by up to 0.6 in the five where those were compared, while another choice of orbitals often changes a share by 10 to 60% of itself."}, "notes": ["Our DFT code projects the states on free atoms' orbitals, made orthogonal by Löwdin's method, and our own script averages over energy, so counts and shares are approximate.", "A shell's centre is the mean energy of the middle 80% of its filled states, over all its element's atoms, and its marks are the means around their 10% and 90% points. Its count includes its share of the bonds, so a formally empty shell has one too.", "What a shell has below the lowest energy that is counted, as in the 2s bands of N, O and F, is left out, so its count can be short.", "Energies are from the valence-band top, and states are counted down to −12 eV, or −17 for Sb 5s. A shell may have gaps between its marks, so its centre is a mean and needn't be a level. Weight in a distant band can pull a mark far out, and the centre too.", "The U lowers the filled states of the shell that it acts on and raises the empty ones, so these figures depend on its size.", "The shares of the highest filled and the lowest empty state are means over any states that are degenerate with them. Those within 0.3 eV can differ, since a flatter band nearby can outweigh that state.", "The rest of the states lies in shells that aren't named, such as most elements' outer s, or in no orbital, as between the atoms. Most metals' empty p shells aren't projected on, so their neighbours' counts and shares take in part of that weight.", "These states are calculated without spin–orbit coupling, which would split Br 4p and Sb 5p.", "The remaining notes are on the crystal's structure and ground state.", "In our tests on oxides, the gap in r²SCAN with a U missed measured ones by 0.5 eV on average, and was about as often too wide as too narrow.", "r²SCAN+U+rVV10 can choose the wrong magnetic order, or give one to a crystal that really has none."], "caution": "The crystal's structure or ground state is in some doubt; see the notes after the results.", "values": {"filled_shells": {"Co 3d": {"electrons_per_atom": 7.2, "centre_eV": -3.07, "lower_mark_eV": -5.5, "upper_mark_eV": -0.9}, "Sb 5s": {"electrons_per_atom": 1.6, "centre_eV": -6.63, "lower_mark_eV": -9.7, "upper_mark_eV": -0.8}, "Sb 5p": {"electrons_per_atom": 1.6, "centre_eV": -3.74, "lower_mark_eV": -5.9, "upper_mark_eV": -0.9}, "O 2p": {"electrons_per_atom": 5.1, "centre_eV": -3.82, "lower_mark_eV": -7.3, "upper_mark_eV": -1.3}, "Br 4p": {"electrons_per_atom": 5.5, "centre_eV": -1.86, "lower_mark_eV": -4.0, "upper_mark_eV": -0.6}}, "shares_within_0.3_eV_of_the_valence_band_top_percent": {"Br 4p": 44, "O 2p": 17, "Sb 5s": 14, "Co 3d": 13, "Sb 5p": 11, "the rest": 1}, "shares_within_0.3_eV_of_the_conduction_band_bottom_percent": {"Co 3d": 59, "Sb 5p": 26, "O 2p": 4, "Br 4p": 3, "the rest": 7}, "shares_of_the_highest_filled_state_percent": {"Br 4p": 45, "O 2p": 17, "Sb 5s": 15, "Co 3d": 13, "Sb 5p": 9, "the rest": 1}, "shares_of_the_lowest_empty_state_percent": {"Sb 5p": 70, "O 2p": 5, "Co 3d": 5, "Br 4p": 4, "Sb 5s": 1, "the rest": 16}}, "structure": {"cell": {"a": 5.28, "b": 8.001, "c": 7.845, "alpha": 88.71, "beta": 80.69, "gamma": 82.48}, "sites": [["Co", "2i", 0.0225, 0.288, 0.4846], ["Sb", "2i", 0.3988, 0.9735, 0.7002], ["Sb", "2i", 0.4284, 0.5273, 0.7086], ["O", "2i", 0.2653, 0.471, 0.4866], ["O", "2i", 0.2767, 0.7589, 0.6386], ["O", "2i", 0.2847, 0.0837, 0.4834], ["Br", "2i", 0.1519, 0.7809, 0.2055], ["Br", "2i", 0.2485, 0.297, 0.1309]], "relaxed_in": "r²SCAN+U+rVV10 (U = 2.3 eV on Co)", "starting_structure": "a calculated one from the Materials Project"}, "ground_state": {"method": "r²SCAN+U+rVV10", "program": "our DFT code", "energy_above_hull_meV_per_atom": 0, "magnetic_order": "antiferromagnetic"}, "notes_on_the_results": {"notes": ["The remaining notes are on the crystal's structure and ground state.", "The electrons with a U may settle in several states, and this is the lowest that a search found in this cell."]}, "run_times": {"this_property": ["Our DFT code, r²SCAN+U+rVV10 single point with density of states (32 atoms, 60 k-points, 308-point k-mesh for the density of states, spin-polarised): 4.3 min on 16 vCPUs (AMD EPYC)."]}}